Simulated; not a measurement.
{"formula": "CH4LiO3P", "space_group": "P2_1/c", "property": "lattice thermal conductivity", "of": {"temperature_K": 600}, "method": {"name": "the phonons' Boltzmann equation with three-phonon, four-phonon and isotope scattering, and wave-like tunnelling between branches, on forces from r²SCAN+rVV10", "program": "The DFT code, phono3py 4.13 and FourPhonon 1.3, with our own scripts for the force constants", "known_error": "In our tests near 300 K, some in PBEsol, crystals that were too anharmonic for this method or had imaginary modes came out at 0.3 to 4 times the measured value."}, "notes": ["An element's sites are numbered in the order in which the structure lists them.", "Wavevectors q are in the reciprocal axes of the conventional cell.", "The remaining notes are on the crystal's structure and ground state.", "The gap in r²SCAN+rVV10 is typically 20 to 30% too narrow, by our tests."], "caution": "Some of these results are doubtful; see the notes after them.", "structure": {"cell": {"a": 9.185, "b": 4.577, "c": 9.256, "beta": 96.82}, "sites": [["Li", "4e", 0.0062, 0.0949, 0.1405], ["H", "4e", 0.2244, 0.6734, 0.538], ["H", "4e", 0.3368, 0.1298, 0.7691], ["H", "4e", 0.4085, 0.0107, 0.2973], ["H", "4e", 0.4489, 0.221, 0.9339], ["C", "4e", 0.3648, 0.1995, 0.35], ["P", "4e", 0.2044, 0.0953, 0.429], ["O", "4e", 0.0962, 0.5586, 0.8189], ["O", "4e", 0.1415, 0.1329, 0.9945], ["O", "4e", 0.2595, 0.6219, 0.057]], "relaxed_in": "r²SCAN+rVV10", "starting_structure": "a measured one from the Crystallography Open Database"}, "values": {"conductivity_W_per_m_K": null}, "ground_state": {"method": "r²SCAN+rVV10", "program": "dft", "energy_above_hull_meV_per_atom": 27, "magnetic_order": "none"}, "notes_on_the_results": {"notes": ["The conductivity isn't settled, since the calculation gives its phonons a mean width of 46.5% of their frequencies, counting none as over 100%, which is too wide for the method, whose limit is 8%. That width may be the method's error, since the crystal has stiff bonds, with phonons up to 3125 cm⁻¹, and where such bonds swing, as in a molecular ion, this method can overstate four-phonon scattering. Without four-phonon scattering, whose calculated rates are unsure once they are so high, the mean width would be 4.5%. The fitted force constants give no imaginary phonon.", "Much of the heat would pass by tunnelling between modes, which this method overestimates in a crystal of weakly bound layers, chains or molecules. The solution itself came to 3.15 W/(m K), as a mean over directions. That and the figures below may be far off, and count as no values. In our tests, crystals that were too anharmonic mostly came out at 0.4 to 0.9 times their measured conductivities, but CuI at 4 times. The force constants were fitted to the forces in 70 randomly displaced supercells, with Born charges found by perturbation theory with r²SCAN.", "By direction, the solution came to 2.07 W/(m K) along a, 4.26 along b and 2.97 along c, and its principal values are 1.81, 3.39 and 4.26. The lowest lies 24° from a. The lowest isn't settled, since much of it is tunnelling between modes, which this method overestimates across weakly bound layers or chains.", "The heat capacity is 2.97 MJ/(m³ K). In displacements as large as classical thermal motion's, the cubic forces are 22% of the harmonic ones. The strongest bonds set that figure, which says little of a loosely held atom. Over all the modes, most of which carry little heat, the phonons' widths are on average 46.5% of their frequencies, and would be 4.5% without four-phonon scattering. Four-phonon collisions make 62% of the scattering of those that carry the heat.", "Half of the heat is carried by phonons below 44 cm⁻¹, and nine tenths below 494, in a spectrum that reaches 3125 and whose widest gap runs from 1470 to 3021. Half is carried by free paths of over 0.61 nm, in modes that hold 0.69% of the heat capacity. Half is carried by phonons that are faster than 2.1 km/s, and half by those that live longer than 0.35 ps. These medians follow whichever modes still carry the heat, so more scattering can raise them.", "By frequency, in steps of 100 cm⁻¹ from zero, the shares of the heat are 64, 16, 2, 4, 5, 4, 0, 0, 0 and 1%, with 5% above 1000. By branch, counted from the lowest at each wavevector, the first 6 carry 17, 27, 14, 2, 2 and 0%, and the other 114 together 37%.", "These are the 8 modes with the largest shares of the heat on this mesh of 63 wavevectors, each with its number of equivalent wavevectors, its frequency, speed and lifetime, and their joint share: branch 2 at q = (0, 1/7, 1/3), ×4, 41 cm⁻¹, 2.8 km/s, 1.1 ps, 9.8%; branch 3 at q = (1/3, 0, 0), ×2, 44 cm⁻¹, 2.5 km/s, 1.7 ps, 8.0%; branch 1 at q = (0, 0, 1/3), ×2, 23 cm⁻¹, 2.2 km/s, 1.9 ps, 6.7%; branch 2 at q = (0, 1/7, 0), ×2, 30 cm⁻¹, 3.0 km/s, 0.96 ps, 4.8%; branch 1 at q = (1/3, 1/7, 0), ×4, 34 cm⁻¹, 2.1 km/s, 0.85 ps, 4.4%; branch 2 at q = (0, 0, 1/3), ×2, 32 cm⁻¹, 2.3 km/s, 1.0 ps, 4.0%; branch 2 at q = (1/3, 0, 0), ×2, 21 cm⁻¹, 1.1 km/s, 3.4 ps, 2.8%; branch 3 at q = (0, 0, 1/3), ×2, 46 cm⁻¹, 2.5 km/s, 0.53 ps, 2.3%. The modes nearest Γ also stand for the longer waves that the mesh misses, so their shares, and those of the lowest frequencies, depend on the mesh. The four-phonon rates are sampled at random, so the lifetime and share of a mode that is scattered mostly that way can be far off.", "It would be 13% higher without four-phonon scattering, the same with one isotope of each element, and the same by relaxation times. Tunnelling between modes gives 97% of it, or 3.1 W/(m K), which is left out of the shares of the heat above. In grains of 100 nm, whose walls scatter every phonon, it is 3.15 W/(m K), or 100% as much. That includes 3.1 W/(m K) of tunnelling, which was calculated again with the walls' scattering added to the modes' widths. Of the heat in those grains, tunnelling aside, half is carried below 45 cm⁻¹ and nine tenths below 499, and the lowest three branches carry 58%. Tunnelling isn't calculated again for the mean values without four-phonon scattering and with one isotope of each element, but is held at 3.1 W/(m K).", "By the fitted force constants, the lowest optical mode at Γ is 62 cm⁻¹, moving the atoms mostly along a, with 48% of its kinetic energy on O (24% on O3 and 19% on O2), 27% on P and 14% on C; and the lowest mode of the waves that double the cell, at q = (1/2, 0, 0), is 22 cm⁻¹, moving the atoms mostly along b, with 49% of its kinetic energy on O (17% on O2 and 17% on O1) and 31% on P. Under 40 cm⁻¹ the fit can be off by tens of cm⁻¹, and can hide a weak instability. A mode can be low because its atoms are heavy, so these shares needn't show which atom is held most loosely.", "At 600 K its phonons are strongly damped. Heat then also shifts their frequencies, which is left out, and can change the value by a third or more. The widths and the four-phonon share may be too high, and the conductivity too low, since the crystal has stiff bonds, with phonons up to 3125 cm⁻¹, and where such bonds swing, as in a molecular ion, this method can overstate four-phonon scattering. Hydrogen's zero-point motion is large, and its effect on the force constants is left out. In our test, r²SCAN gave LiH 1.5 times its measured conductivity, and NaH 3 times a pressed pellet's.", "In its harmonic spectrum, by frozen waves, a mode at Γ or on the zone's boundary is too soft, beside the calculation's noise, to be sure of its frequency or that it's real."]}, "run_times": {"this_property": ["Drawing of randomly displaced supercells: 6 s on 4 vCPUs (Intel Xeon).", "r²SCAN+rVV10 single point, 74 runs: from 8 s (120 atoms, 3 k-points) to 25 s (200 atoms, 2 k-points) on 16 vCPUs (AMD EPYC), summing to 17 min.", "r²SCAN DFPT permittivity and Born charges with their ground state (40 atoms, 24 k-points, further k-points of its own for the field's response): 16 s on 16 vCPUs (AMD EPYC).", "phono3py and FourPhonon, phonon Boltzmann transport with three-phonon scattering and randomly sampled four-phonon processes, after a fit of force constants to given forces (40 atoms, 63 three-phonon q-points): 12 min on 16 vCPUs (AMD EPYC).", "Together these used 7.8 vCPU-hours."]}}